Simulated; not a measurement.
{"formula": "FePd5Au2", "space_group": "I4/mmm", "property": "Bader charges", "method": {"name": "r²SCAN, with Bader's analysis of the density", "program": "our DFT code", "known_error": "In our tests on over 100 crystals, our DFT code's and VASP's mean charges of an element differed by 0.01 e in the median, and by about 0.3 e at most, in perchlorates, where our DFT code's match a calculation with all the electrons."}, "notes": ["Sites are numbered by element in the order of the structure's list, and are given only where an element's atoms differ by 0.05 e or more.", "A Bader charge is not an oxidation state: in a salt it's usually smaller, and in an alloy it also counts how the atoms share the space.", "Our own script averages the atoms' charges, and gives any maximum of the density on a bond between two like atoms of a non-metal or metalloid to those atoms.", "Electrons between the atoms, as in an electride, count as an atom's unless the density has a maximum there.", "The values leave out spin–orbit coupling.", "The remaining notes are on the crystal's structure and ground state.", "r²SCAN puts the magnetic metals Cr, Fe and Co too low in energy beside many of their compounds, so one that has been made can seem unstable, most of all where that element is among its competing phases.", "r²SCAN can give a metal moments that are too large, or that the real one lacks, and can choose the wrong order."], "structure": {"cell": {"a": 5.627, "c": 7.74}, "sites": [["Fe", "2a", 0, 0, 0], ["Pd", "2b", 0, 0, 0.5], ["Pd", "8f", 0.25, 0.25, 0.25], ["Au", "4c", 0, 0.5, 0]], "relaxed_in": "r²SCAN", "starting_structure": "a calculated one from the Alexandria database"}, "values": {"mean_charges_e": {"Fe": 0.9, "Pd": -0.06, "Au": -0.3}, "charges_of_unlike_sites_e": {"Pd1": 0.03, "Pd2": -0.08}, "mean_basin_volumes_Å3": {"Fe": 11.1, "Pd": 15.3, "Au": 17.6}}, "ground_state": {"method": "r²SCAN", "program": "our DFT code", "energy_above_hull_meV_per_atom": 48, "magnetic_order": "ferromagnetic"}, "run_times": {"this_property": ["Our DFT code, r²SCAN single point with Bader charges (8 atoms, 10×10×10 k-mesh, spin-polarised): 37 s on 16 vCPUs (AMD EPYC)."]}}